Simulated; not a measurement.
{"material": "P6/mmm ZrB₂(10-11) on Fd-3m YIr₂(111)", "family": "joints between two conductors", "design": {"substrate": "YIr2", "film": "ZrB2", "fit": 1}, "method": "One abrupt interface between two stoichiometric slabs in vacuum, at 0 K, with the film strained to the substrate. Each crystal was relaxed beforehand in r²SCAN+rVV10 in VASP. The learned potential PET-MAD ranked its faces and endings, and with D3 chose the arrangement, and but for a ferromagnet set the film's thinning and inner displacements and each slab's far face, which DFT holds as they are. r²SCAN+rVV10 in our DFT code (PAW, 480 eV, dipole correction) relaxed up to 6 Å on each side of the interface, and the same atoms of each slab alone, for up to three pairs of endings. The values are those of the pair with the highest work of separation less what its two cuts cost in the potential.", "check_against_measurements": {"summary": "The works were compared with published values for 30 pairs. The 6 pairs of solid elements, whose values rest on estimated surface energies, were 0.27 J/m² off (root mean square), but the 24 of a metal on a carbide, nitride or boride, mostly measured as liquid drops and then raised by 28% (the median by which the solid metals' calculated surface energies exceed their liquids' measured surface tensions), were 1.3 J/m² too high on average, and their differences hardly beat predicting none (1.15 against 1.26 J/m²). The work functions of 41 faces, nearly all of elements, were 0.31 eV off, and 0.11 eV too low on average. Works between other compounds, and the distance, are unchecked. About a fifth of the library was added after this comparison: most of its magnets, ordered alloys and semimetals, every crystal of over 24 atoms, and those with Pr, Nd or a noble gas.", "properties": {"work of separation": {"bar": "missed, with an error in a change of 1.18 J/m², against a bar of 0.45 and 1.44 for predicting no change", "least_change_taken_as_resolved": "1.45 J/m²"}, "contact potential": {"bar": "missed, with an error in a change of 0.41 eV, against a bar of 0.30 and 0.82 for predicting no change", "least_change_taken_as_resolved": "0.45 eV"}}}, "known_limit": "Where a line on other endings gives only their values, their warnings weren't printed. Such an ending may have a field, charge in its bands, next to no gap or rearranged atoms, as about half of those in a test of junctions did.", "warnings": ["Nothing tests whether the two crystals would react, or whether this interface could be grown. Other faces, endings or oxygen contents can give very different values."], "substrate": {"formula": "YIr2", "space_group": "Fd-3m", "lattice_lengths_A": [7.514, 7.514, 7.514], "face": "(111)", "cells_in_the_ending": 1, "outer_planes_before_relaxing": "Ir, Y at 0.5 Å, Ir₃ at 2.2 Å", "bare_work_function_eV": 3.52}, "film": {"formula": "ZrB2", "space_group": "P6/mmm", "lattice_lengths_A": [3.165, 3.165, 3.547], "face": "(10-11)", "cells_in_the_ending": 1, "outer_planes_before_relaxing": "B, Zr at 0.4 Å, B at 0.7 Å, B at 2.2 Å", "bare_work_function_eV": 4.17}, "fit": "5 cells of ZrB₂(10-11) on 3 of YIr₂(111), with [4-51-3] along [1-21], in 73.3 Å² and 144 atoms; the film is strained by +2.6% and +0.7% in the plane and −0.1% along its normal", "values": {"work_of_separation_J_per_m2": 3.9, "shortest_distance_across_A": 2.11, "contact_potential_eV": 0.65}, "standard_errors": {}, "definitions": {"work_of_separation_J_per_m2": "The energy to part the interface into two relaxed slabs, with the film still strained.", "shortest_distance_across_A": "The shortest distance between an atom of the substrate and one of the film.", "contact_potential_eV": "The film's work function less the substrate's, on the bare faces that join."}, "search": ["the learned potential PET-MAD, with D3's dispersion, relaxed 48 placings of 3 pairs of endings, and has a work of separation of 4.24 J/m² for this one", "YIr₂ ends, before relaxing and in one cell of its face, in Ir, Y at 0.5 Å, Ir₃ at 2.2 Å", "ZrB₂ ends, before relaxing and in one cell of its face, in B, Zr at 0.4 Å, B at 0.7 Å, B at 2.2 Å"], "other_endings": ["in the same DFT with YIr₂ ending in Y, Ir at 0.5 Å, Y at 1.1 Å, Ir₃ at 2.7 Å, which ranks 0.54 J/m² behind: contact potential +0.31 eV and work of separation 3.49 J/m²"], "bonding": "shortest distance across 2.11 Å (B–Ir, the film's atom first); contacts within 1.17 times their covalent radii and 0.7 Å of both atoms' shortest: B–Ir 9.5 per nm² at 2.11–2.51 Å, B–Y 9.5 per nm² at 2.49–3.17 Å, Zr–Ir 4.1 per nm² at 2.59–2.82 Å, Zr–Y 1.4 per nm² at 3.07 Å", "structure": {"cell_A": [[0.0, 9.202, 0.0], [-7.969, -4.601, 0.0], [0.0, 0.0, 38.4]], "symbols": "Y Ir Ir Ir Y Ir Y Ir Ir Ir Y Ir Y Ir Ir Ir Y Ir Y Ir Ir Ir Y Ir Y Ir Ir Ir Y Ir Y Ir Ir Ir Y Ir Y Ir Ir Ir Y Ir Y Ir Ir Ir Y Ir Y Ir Ir Ir Y Ir B Zr B B Zr B B Zr B B Zr B B Zr B B Zr B B Zr B B Zr B B Zr B B Zr B B Zr B B Zr B B Zr B B Zr B B Zr B B Zr B B Zr B B Zr B B Zr B B Zr B B Zr B B Zr B B Zr B B Zr B B Zr B B Zr B B Zr B B Zr B B Zr B B Zr B", "substrate_atoms": 54, "positions_from_the_learned_potential_A": [[-5.3, 3.06, 6.64], [-1.29, 0.75, 8.06], [-4.01, 0.74, 8.06], [-2.65, 3.1, 8.05], [-5.31, 3.07, 9.78], [-2.65, 1.53, 10.18], [-5.31, -0.0, 10.77], [-3.98, 2.3, 12.37], [-6.64, 2.3, 12.37], [-2.66, 0.0, 12.37], [-5.34, 0.0, 14.06], [-5.34, 3.06, 14.52], [-2.69, 1.55, 15.03], [-6.7, 3.83, 16.65], [-4.08, 3.88, 16.69], [-5.35, 1.59, 16.78], [-2.64, 1.69, 18.17], [-4.99, 0.2, 19.02], [-7.96, -1.54, 6.64], [-3.95, 5.35, 8.06], [-6.66, 5.35, 8.06], [-5.31, -1.5, 8.05], [-7.97, -1.53, 9.78], [-5.31, 6.13, 10.18], [-7.97, 4.6, 10.77], [-6.64, -2.3, 12.37], [-1.33, 2.3, 12.37], [-5.31, 4.6, 12.37], [-0.02, 0.01, 14.06], [-7.92, -1.56, 14.58], [-5.36, -3.05, 15.11], [-1.38, 3.85, 16.55], [-6.67, -0.74, 16.86], [-0.03, 1.54, 16.85], [-5.54, -2.93, 18.38], [-7.96, 4.25, 19.02], [-2.65, 7.67, 6.64], [-6.61, 0.75, 8.06], [-1.35, 5.35, 8.06], [-7.96, 3.1, 8.05], [-2.65, 7.67, 9.78], [-7.97, 1.53, 10.18], [-2.66, 4.6, 10.77], [-1.33, 6.9, 12.37], [-3.98, -2.3, 12.37], [0.0, 4.6, 12.37], [-2.69, 4.62, 14.02], [-2.66, -1.51, 14.53], [-0.03, 6.14, 15.05], [-4.02, -0.72, 16.65], [-1.39, -0.77, 16.79], [-2.76, 6.19, 16.71], [-0.16, 6.03, 18.19], [-2.78, 4.64, 18.75], [-0.15, 6.86, 31.76], [-2.64, 6.46, 31.51], [-0.41, 5.17, 31.3], [-7.36, -0.02, 29.74], [-0.34, 6.97, 29.35], [-2.88, 6.6, 29.04], [-1.9, 6.03, 27.57], [-7.62, 0.13, 27.22], [-0.62, 7.13, 26.86], [-7.59, 1.96, 25.42], [-2.17, 6.19, 25.06], [-7.91, 0.29, 24.7], [-2.14, -1.19, 23.23], [-7.86, 2.12, 22.92], [-2.42, 6.36, 22.52], [-1.4, 5.79, 21.0], [-2.39, -1.04, 20.59], [-0.12, 6.95, 20.51], [-1.75, 4.1, 31.76], [-4.23, 3.7, 31.51], [-2.01, 2.41, 31.3], [-0.99, 1.82, 29.74], [-1.94, 4.21, 29.35], [-4.48, 3.84, 29.04], [-3.49, 3.27, 27.57], [-1.25, 1.97, 27.22], [-2.21, 4.37, 26.86], [-1.22, 3.8, 25.42], [-3.76, 3.43, 25.06], [-1.53, 2.14, 24.7], [-3.71, 5.24, 23.28], [-1.49, 3.96, 22.87], [-4.04, 3.56, 22.52], [-3.04, 2.97, 20.99], [-3.97, 5.39, 20.88], [-1.66, 4.07, 20.43], [-3.34, 1.34, 31.76], [-5.83, 0.94, 31.51], [-3.6, -0.35, 31.3], [-2.58, -0.94, 29.74], [-3.53, 1.45, 29.35], [-6.07, 1.08, 29.04], [-5.09, 0.51, 27.57], [-2.84, -0.79, 27.22], [-3.8, 1.61, 26.86], [-2.81, 1.04, 25.42], [-5.36, 0.67, 25.06], [-3.12, -0.63, 24.7], [-5.33, 2.49, 23.23], [-3.09, 1.19, 22.92], [-5.65, 0.84, 22.55], [-4.64, 0.23, 21.19], [-5.58, 2.63, 20.58], [-3.4, 1.27, 20.5], [-6.53, 5.02, 31.76], [-1.05, 0.02, 31.51], [-6.79, 3.33, 31.3], [-5.77, 2.74, 29.74], [-6.72, 5.13, 29.35], [-1.29, 0.16, 29.04], [-0.31, 8.79, 27.57], [-6.03, 2.89, 27.22], [-6.99, -3.91, 26.86], [-6.0, 4.72, 25.42], [-0.58, -0.25, 25.06], [-6.3, 3.06, 24.7], [-0.55, 1.57, 23.27], [-6.27, 4.87, 22.93], [-0.87, -0.09, 22.55], [-7.8, 3.94, 21.19], [-0.73, 1.67, 20.79], [-6.51, 5.02, 20.51], [-4.93, -1.42, 31.76], [-7.42, -1.82, 31.51], [-5.19, 6.09, 31.3], [-4.17, 5.51, 29.74], [-5.12, -1.31, 29.35], [-7.66, -1.68, 29.04], [-6.68, -2.25, 27.57], [-4.43, 5.66, 27.22], [-5.4, -1.15, 26.86], [-4.4, -1.72, 25.42], [-6.95, -2.09, 25.07], [-4.71, 5.81, 24.71], [-6.93, -0.27, 23.27], [-4.67, -1.57, 22.93], [-7.22, -1.94, 22.57], [-6.21, -2.52, 21.1], [-7.1, -0.16, 20.79], [-4.92, -1.44, 20.5]], "relaxed_positions_A": [[-5.3, 3.06, 6.64], [-1.29, 0.75, 8.06], [-4.01, 0.74, 8.06], [-2.65, 3.1, 8.05], [-5.31, 3.07, 9.78], [-2.65, 1.53, 10.18], [-5.31, -0.0, 10.77], [-3.98, 2.3, 12.37], [-6.64, 2.3, 12.37], [-2.66, 0.0, 12.37], [-5.34, 0.0, 14.05], [-5.32, 3.06, 14.52], [-2.68, 1.55, 15.04], [-6.7, 3.85, 16.62], [-4.09, 3.87, 16.7], [-5.37, 1.59, 16.75], [-2.67, 1.66, 18.17], [-5.02, 0.19, 18.97], [-7.96, -1.54, 6.64], [-3.95, 5.35, 8.06], [-6.66, 5.35, 8.06], [-5.31, -1.5, 8.05], [-7.97, -1.53, 9.78], [-5.31, 6.13, 10.18], [-7.97, 4.6, 10.77], [-6.64, -2.3, 12.37], [-1.33, 2.3, 12.37], [-5.31, 4.6, 12.37], [-0.01, 0.02, 14.05], [-7.93, -1.55, 14.56], [-5.36, -3.04, 15.13], [-1.38, 3.86, 16.55], [-6.67, -0.74, 16.86], [-0.04, 1.55, 16.85], [-5.53, -2.93, 18.39], [-7.97, 4.27, 18.98], [-2.65, 7.67, 6.64], [-6.61, 0.75, 8.06], [-1.35, 5.35, 8.06], [-7.96, 3.1, 8.05], [-2.65, 7.67, 9.78], [-7.97, 1.53, 10.18], [-2.66, 4.6, 10.77], [-1.33, 6.9, 12.37], [-3.98, -2.3, 12.37], [0.0, 4.6, 12.37], [-2.69, 4.62, 14.03], [-2.65, -1.52, 14.52], [-0.03, 6.15, 15.05], [-4.03, -0.73, 16.62], [-1.4, -0.76, 16.76], [-2.75, 6.2, 16.72], [-0.14, 6.07, 18.19], [-2.7, 4.6, 18.75], [-0.17, 6.88, 31.79], [-2.66, 6.47, 31.54], [-0.43, 5.19, 31.33], [-7.38, -0.0, 29.77], [-0.36, 6.99, 29.38], [-2.9, 6.61, 29.07], [-1.91, 6.05, 27.6], [-7.64, 0.15, 27.25], [-0.63, 7.15, 26.89], [-7.61, 1.97, 25.45], [-2.18, 6.2, 25.09], [-7.91, 0.31, 24.74], [-2.15, -1.18, 23.25], [-7.85, 2.13, 22.94], [-2.43, 6.36, 22.55], [-1.38, 5.78, 21.05], [-2.38, -1.04, 20.65], [-0.1, 6.94, 20.53], [-1.76, 4.12, 31.79], [-4.25, 3.71, 31.54], [-2.02, 2.43, 31.33], [-1.0, 1.84, 29.77], [-1.95, 4.23, 29.38], [-4.49, 3.85, 29.07], [-3.51, 3.29, 27.6], [-1.26, 1.99, 27.25], [-2.22, 4.38, 26.89], [-1.23, 3.81, 25.45], [-3.78, 3.44, 25.09], [-1.54, 2.15, 24.74], [-3.72, 5.25, 23.3], [-1.5, 3.97, 22.91], [-4.04, 3.58, 22.54], [-3.01, 2.97, 21.03], [-3.95, 5.39, 20.88], [-1.64, 4.06, 20.49], [-3.36, 1.36, 31.79], [-5.84, 0.95, 31.54], [-3.61, -0.33, 31.33], [-2.6, -0.92, 29.77], [-3.55, 1.47, 29.38], [-6.09, 1.09, 29.07], [-5.1, 0.53, 27.6], [-2.85, -0.77, 27.25], [-3.82, 1.62, 26.89], [-2.82, 1.05, 25.45], [-5.37, 0.68, 25.08], [-3.13, -0.62, 24.73], [-5.33, 2.5, 23.25], [-3.08, 1.19, 22.94], [-5.64, 0.84, 22.56], [-4.62, 0.21, 21.18], [-5.57, 2.63, 20.64], [-3.37, 1.27, 20.53], [-6.54, 5.04, 31.79], [-1.06, 0.03, 31.54], [-6.8, 3.35, 31.33], [-5.78, 2.76, 29.77], [-6.73, 5.15, 29.38], [-1.3, 0.17, 29.07], [-0.32, 8.81, 27.6], [-6.04, 2.91, 27.25], [-7.01, -3.9, 26.89], [-6.01, 4.73, 25.45], [-0.59, -0.24, 25.08], [-6.31, 3.07, 24.73], [-0.55, 1.59, 23.29], [-6.27, 4.89, 22.94], [-0.86, -0.08, 22.56], [-7.78, 3.94, 21.18], [-0.72, 1.69, 20.8], [-6.49, 5.01, 20.51], [-4.95, -1.4, 31.79], [-7.44, -1.81, 31.54], [-5.21, 6.11, 31.33], [-4.19, 5.52, 29.77], [-5.14, -1.29, 29.38], [-7.68, -1.67, 29.07], [-6.7, -2.23, 27.6], [-4.45, 5.67, 27.25], [-5.41, -1.14, 26.89], [-4.42, -1.71, 25.45], [-6.97, -2.08, 25.1], [-4.72, 5.82, 24.74], [-6.93, -0.27, 23.29], [-4.68, -1.56, 22.94], [-7.22, -1.93, 22.59], [-6.21, -2.52, 21.11], [-7.1, -0.17, 20.81], [-4.9, -1.44, 20.51]], "largest_force_eV_per_A": 0.022}, "run_times": ["structure search with the learned potential PET-MAD and D3 (144 atoms): 241 s on 16 vCPUs (AMD EPYC).", "r²SCAN+rVV10 relaxation of a slab in our DFT code, 2 runs (54 to 144 atoms): 281 to 632 s each on 16 vCPUs (AMD EPYC).", "r²SCAN+rVV10 single point of a slab in our DFT code, 2 runs (54 to 144 atoms): 207 to 781 s each on 16 vCPUs (AMD EPYC).", "r²SCAN+rVV10 relaxation of a slab in our DFT code, 3 runs (54 to 144 atoms): 32 to 218 s each on 16 vCPUs (AMD EPYC).", "r²SCAN+rVV10 single point of a slab in our DFT code, 3 runs (54 to 144 atoms): 51 to 198 s each on 16 vCPUs (AMD EPYC)."]}